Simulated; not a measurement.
{"formula": "CuZnP2O7", "space_group": "P-1", "property": "relaxed structure and formation energy", "method": {"name": "r²SCAN+U (U = 3 eV on Cu)", "program": "dft", "known_error": "On oxides, oxysalts and halides of mono- and divalent Cu in our tests, each left out of the fit of its elements' energies, it missed measured formation enthalpies by 0.02 eV per atom on average. Its competing phases and elements may have used any of our builds. Put on one zero, their energies agreed within 0.13 meV per atom in nine of ten, but about one magnetic run in fifty ended in another state."}, "notes": ["A learned potential took the relaxation's first steps, and DFT finished it. No distortion of lower symmetry was looked for, except any that an order of spins or orbitals brings, so the crystal may be unstable against one.", "The hull is built from a list of measured and predicted phases of these elements, in the same method. Most of those were relaxed by a learned potential and then loosely by DFT, which in a few left the potential's cell as it was.", "The energies of the metals with a U, and of O₂, F₂ and Cl₂, each have a shift that is fitted to measured formation enthalpies.", "A label such as P1 counts that element's sites, in the structure's order.", "The formation energy is relative to Cu's fitted energy, hcp Zn, black P (measured enthalpies usually start from red P or else from white P, which lies higher) and O₂'s fitted energy.", "Its gap is called direct or indirect in the zone of the magnetic cell, which is twice as large as the crystal's primitive cell and folds its bands.", "In our tests on ten oxides and oxychlorides of divalent Cu, the gap in r²SCAN with a U missed measured ones by 0.4 eV on average, and was from 1.0 too narrow to 0.4 too wide.", "r²SCAN+U can choose the wrong magnetic order, or give one to a crystal that really has none."], "caution": "Some of these results are doubtful; see the notes after them.", "values": {"formation_energy_eV_per_atom": -2.101, "energy_above_hull_meV_per_atom": 0, "band_gap_eV": 2.4, "gap_is_direct": false, "least_direct_gap_eV": 2.43, "density_g_per_cm3": 4.23, "volume_Å3_per_atom": 10.8, "magnetic_order": "antiferromagnetic", "kind_of_order_is_decided_in_this_method": true, "net_moment_μB_per_formula_unit": 0.0, "dimensions_of_bonding": 3, "is_polar": false, "nearest_neighbours_Å": {"P–O": 1.5, "Cu–O": 1.94, "Zn–O": 2.01}, "neighbours": {"Cu": "5 O (4 at 1.94 to 2.01 and 1 at 2.49 Å) [1 more O at 2.96 Å]", "Zn": "6 O at 2.01 to 2.22 Å [ZnO₆ octahedron, uneven bonds, angles 76 to 112°]", "P1 and P2": "4 O at 1.50 to 1.59 Å", "O1, O3 and O6": "1 P at 1.53 to 1.54 Å, 1 Cu at 1.94 to 2.01 Å and 1 Zn at 2.06 to 2.22 Å", "O2": "1 P at 1.52 Å and 2 Zn at 2.01 and 2.19 Å", "O4": "1 P at 1.50 Å and 1 Cu at 1.95 Å (P–O–Cu 149°)", "O5": "2 P at 1.59 Å (146° apart)", "O7": "1 P at 1.50 Å, 1 Zn at 2.02 Å (P–O–Zn 151°) and 1 Cu at 2.49 Å"}, "shortest_distances_of_other_pairs_Å": {"Cu–Zn": 3.12, "Zn–Zn": 3.32, "Cu–Cu": 3.91}, "lowest_mixture_of_other_formulas": [{"formula": "Cu2P2O7", "space_group": "C2/c", "share_of_atoms": 0.5, "formation_energy_eV_per_atom": -1.918, "structure_is_from": "the Materials Project"}, {"formula": "Zn2P2O7", "space_group": "Pbcm", "share_of_atoms": 0.5, "formation_energy_eV_per_atom": -2.282, "structure_is_from": "the Materials Project"}], "energy_above_that_mixture_meV_per_atom": -1}, "structure": {"cell": {"a": 5.374, "b": 6.318, "c": 7.446, "alpha": 81.47, "beta": 88.33, "gamma": 71.89}, "sites": [["Cu", "2i", 0.2245, 0.3407, 0.3199], ["Zn", "2i", 0.1749, 0.8427, 0.8531], ["P", "2i", 0.2724, 0.3031, 0.8812], ["P", "2i", 0.3184, 0.8105, 0.4094], ["O", "2i", 0.1028, 0.5483, 0.8225], ["O", "2i", 0.104, 0.1493, 0.9265], ["O", "2i", 0.1447, 0.0481, 0.3334], ["O", "2i", 0.1949, 0.6314, 0.392], ["O", "2i", 0.417, 0.2277, 0.7013], ["O", "2i", 0.4128, 0.8033, 0.6036], ["O", "2i", 0.4635, 0.2854, 0.0307]], "relaxed_in": "r²SCAN+U (U = 3 eV on Cu)", "before_relaxation": {"source": "a calculated one from the Alexandria database", "space_group": "P-1", "cell": {"a": 5.433, "b": 6.382, "c": 7.648, "alpha": 81.06, "beta": 89.06, "gamma": 71.94}, "sites": [["Cu", "2i", 0.22, 0.3427, 0.3252], ["Zn", "2i", 0.1705, 0.8412, 0.8578], ["P", "2i", 0.2774, 0.3013, 0.881], ["P", "2i", 0.3224, 0.8106, 0.4059], ["O", "2i", 0.1059, 0.5469, 0.8217], ["O", "2i", 0.1082, 0.1489, 0.9266], ["O", "2i", 0.1441, 0.049, 0.3315], ["O", "2i", 0.1959, 0.6339, 0.3892], ["O", "2i", 0.418, 0.2252, 0.705], ["O", "2i", 0.4193, 0.8029, 0.5965], ["O", "2i", 0.4695, 0.2849, 0.0272]]}}, "notes_on_the_results": {"notes": ["Through its 5 O, Cu shares edges with 2 Zn, and corners with 5 P. Through its 6 O, Zn shares edges with 2 Cu and 1 Zn, and corners with 6 P. Through its 4 O, P1 shares corners with 2 Cu, 4 Zn and 1 P (P–O–P 146°). Through its 4 O, P2 shares corners with 3 Cu, 2 Zn and 1 P (P–O–P 146°).", "The Zn₂P₂O₇ in the mixture lies 3 meV per atom below a measured form, which is in space group C2/c (COD 2310787).", "Another structure of this formula, one from the Materials Project in space group P-1 too but with its atoms arranged differently, lies 11 meV per atom above the crystal.", "Occupations of the d shells' natural orbitals, out of 1 for each spin, with U = 3 eV on Cu: Cu, majority 1.00 × 3, 0.99 × 2 and minority 1.00 × 3, 0.99, 0.27.", "The electrons with a U may settle in several states, and this is the lowest that a search found in this cell."]}, "run_times": {"relaxation_and_ground_state": ["The learned potential PET-MAD, first guess at the structure, which DFT may not use (22 atoms): 21 s on 4 vCPUs (AMD EPYC).", "r²SCAN+U single point, 26 runs (spin-polarised): from 10 s (22 atoms, 48 k-points, light settings) to 68 s (44 atoms, 96 k-points) on 16 vCPUs (AMD EPYC), summing to 7.2 min.", "r²SCAN+U single point (22 atoms, 48 k-points, light settings): 13 s on 4 vCPUs (AMD EPYC).", "r²SCAN+U search for the lowest filling of the orbitals (22 atoms, 12 k-points, spin-polarised, light settings): 50 s on 4 vCPUs (AMD EPYC).", "r²SCAN+U search for the lowest filling of the orbitals (44 atoms, 8 k-points, spin-polarised, light settings): 11 s on 16 vCPUs (AMD EPYC).", "r²SCAN+U relaxation (22 atoms, 48 k-points, spin-polarised, 7 steps): 24 s on 16 vCPUs (AMD EPYC).", "r²SCAN+U single point with band energies, 3 runs (44 atoms, 96 k-points, spin-polarised): from 57 s (bands at 15 k-points) to 92 s (bands at 70 k-points) on 16 vCPUs (AMD EPYC), summing to 3.6 min.", "Together these used 3.1 vCPU-hours."]}}